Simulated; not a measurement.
{"material": "monolayer PdSe₂ on TiTe₂", "family": "contacts to monolayer semiconductors", "design": {"channel": "PdSe2", "contact": "TiTe2", "face": null}, "system": "monolayer PdSe₂ on TiTe₂", "channel": "PdSe₂", "contact": "TiTe₂", "contact_structure": "1T", "contact_face": "(0001)", "method": "One unstrained sheet on a slab of the contact, relaxed in r²SCAN+rVV10 by our DFT code, with 0.1 eV of Gaussian smearing, from a structure that the learned potential PET-MAD had chosen and relaxed. The free sheet's HSE06 band edges, with spin–orbit shifts from r²SCAN in VASP, are placed by the electrostatic potential at the sheet's innermost atoms. The values are the cells' weighted mean.", "check_against_measurements": {"summary": "Against published spectra of 18 monolayers on clean conductors (such as those of Bruix et al.), hole barriers were 0.20 eV off (root mean square, and 0.64 at worst), and the change from one channel to another 0.13 eV off, while three monolayer transistors' electron barriers (Xing et al. and Liu et al.) were 0.16 to 0.63 eV under the calculated ones. The change from one contact to another is much less sure: in those spectra it was 0.23 eV off, no better than predicting no change (0.20), and in devices, mostly of thicker flakes that were calculated as one sheet, it was 0.34 eV off against 0.42, a gain that rests on one laboratory's series, with only 5 of 14 large calculated changes measured at half their size or more. One more measured contact gave no result, as its relaxation didn't settle. A later comparison, with one spectrum each of MoSSe, WSSe, PtTe₂, phosphorene, arsenene and PbI₂ (such as that of Sakano et al.), was worse: their hole barriers were 0.38 eV off (0.73 for phosphorene), and a change of channel 0.41 eV, against 0.73 for predicting none. Beyond those, only the dichalcogenides of Mo and W, PtSe₂, InSe and GaSe were compared. The other properties, the metallic compounds and most of the other contacts weren't.", "properties": {"electron barrier": {"bar": "missed, with an error of 0.23 eV in a change of contact in spectra, against 0.20 for predicting no change, though it met the bar in devices and, over all the spectra, for a change of channel", "least_change_taken_as_resolved": "0.45 eV"}, "hole barrier": {"bar": "missed, with an error of 0.23 eV in a change of contact in spectra, against 0.20 for predicting no change, though it met the bar in devices and, over all the spectra, for a change of channel", "least_change_taken_as_resolved": "0.45 eV"}}, "failed": {"a barrier's change between two contacts, against spectra": "an error in a change of 0.23 eV, against a bar of 0.40 and 0.20 for predicting no change, though it beat that against devices"}}, "limits": "This is an ideal, clean and static contact to an undoped sheet, unlike a metal that is evaporated straight onto one. The free sheet's edges are moved rigidly, which leaves out the contact's screening of the gap and the mixing of their states. Barriers read from transistors can be far lower. Only pure Fe, Co and Ni have spin, and no charge density wave is looked for, though a contact's free top layer can relax into one. The sheet can shift one thin slab's work function by up to about 0.3 eV.", "definitions": "The electron barrier is the sheet's conduction edge less the Fermi level, and the hole barrier the Fermi level less its valence edge. The spacing is between the two facing planes of atoms. The work of separation parts the two without letting either relax.", "free_sheet": {"structure": "pentagonal", "lattice_A": [5.642, 5.847], "ionisation_energy_eV": 5.971, "electron_affinity_eV": 3.726}, "values": {"electron_barrier_eV": 1.267, "hole_barrier_eV": 0.978, "work_function_of_slab_underside_eV": 5.013, "vacuum_level_change_on_adding_sheet_eV": 0.012, "rigid_work_of_separation_J_per_m2": 0.277, "spacing_between_outer_planes_A": 3.298}, "cells": [{"contact_thickness": "2 layers", "contact_strains": [0.0289, -0.0305], "area_A2": 197.9, "weight": 1, "values": {"electron_barrier_eV": 1.267, "hole_barrier_eV": 0.978, "work_function_of_slab_underside_eV": 5.013, "vacuum_level_change_on_adding_sheet_eV": 0.012, "rigid_work_of_separation_J_per_m2": 0.277, "spacing_between_outer_planes_A": 3.298}, "largest_force_eV_per_A": 0.005, "structure_from_learned_potential": {"cell_A": [[5.642, 11.693, 0.0], [-11.283, 11.693, 0.0], [0.0, 0.0, 29.188]], "symbols": ["Se", "Se", "Pd", "Pd", "Se", "Se", "Se", "Se", "Pd", "Pd", "Se", "Se", "Se", "Se", "Pd", "Pd", "Se", "Se", "Se", "Se", "Pd", "Pd", "Se", "Se", "Se", "Se", "Pd", "Pd", "Se", "Se", "Se", "Se", "Pd", "Pd", "Se", "Se", "Te", "Te", "Te", "Te", "Te", "Te", "Te", "Te", "Te", "Te", "Te", "Te", "Te", "Te", "Te", "Te", "Ti", "Ti", "Ti", "Ti", "Ti", "Ti", "Ti", "Ti", "Ti", "Ti", "Ti", "Ti", "Ti", "Ti", "Ti", "Ti", "Te", "Te", "Te", "Te", "Te", "Te", "Te", "Te", "Te", "Te", "Te", "Te", "Te", "Te", "Te", "Te", "Te", "Te", "Te", "Te", "Te", "Te", "Te", "Te", "Te", "Te", "Te", "Te", "Te", "Te", "Te", "Te", "Ti", "Ti", "Ti", "Ti", "Ti", "Ti", "Ti", "Ti", "Ti", "Ti", "Ti", "Ti", "Ti", "Ti", "Ti", "Ti", "Te", "Te", "Te", "Te", "Te", "Te", "Te", "Te", "Te", "Te", "Te", "Te", "Te", "Te", "Te", "Te"], "positions_A": [[-13.189, 23.17, 22.005], [-11.566, 26.12, 21.888], [-10.985, 23.857, 21.179], [-8.169, 26.786, 21.086], [-10.394, 27.441, 20.294], [-8.73, 24.488, 20.469], [-13.186, 29.028, 21.875], [-11.595, 31.907, 21.897], [-10.992, 29.711, 21.022], [-8.178, 32.652, 21.166], [-10.409, 33.37, 20.462], [-8.766, 30.434, 20.303], [-13.217, 34.822, 22.072], [-11.589, 37.777, 22.188], [-11.009, 35.561, 21.316], [-8.176, 38.477, 21.184], [-10.458, 39.132, 20.603], [-8.79, 36.225, 20.515], [-7.578, 17.339, 22.141], [-5.936, 20.27, 22.076], [-5.379, 18.018, 21.305], [-2.545, 20.93, 21.186], [-4.784, 21.641, 20.518], [-3.207, 18.695, 20.437], [-7.572, 23.2, 22.094], [-5.98, 26.134, 21.981], [-5.354, 23.883, 21.284], [-2.511, 26.786, 21.361], [-4.688, 27.473, 20.516], [-3.109, 24.546, 20.583], [-7.618, 29.035, 21.841], [-5.986, 31.94, 21.983], [-5.356, 29.718, 21.197], [-2.52, 32.645, 21.32], [-4.732, 33.293, 20.497], [-3.096, 30.403, 20.59], [0.109, 0.003, 17.235], [2.948, 5.798, 17.184], [-0.257, 3.629, 17.159], [2.597, 9.485, 17.233], [-0.58, 7.277, 17.232], [-3.748, 5.09, 17.144], [2.211, 13.163, 17.14], [-0.945, 10.949, 17.235], [-4.098, 8.722, 17.177], [-1.291, 14.605, 17.206], [-4.48, 12.413, 17.206], [-7.634, 10.205, 17.26], [-1.6, 18.238, 17.184], [-4.792, 16.078, 17.149], [-7.984, 13.891, 17.198], [-5.163, 19.696, 17.229], [-1.206, 1.669, 15.458], [1.621, 7.523, 15.524], [-1.54, 5.342, 15.456], [1.25, 11.166, 15.506], [-1.884, 8.987, 15.504], [-5.068, 6.795, 15.444], [0.885, 14.839, 15.441], [-2.265, 12.638, 15.507], [-5.441, 10.443, 15.516], [-2.595, 16.296, 15.463], [-5.788, 14.107, 15.478], [-8.956, 11.9, 15.536], [-2.956, 19.943, 15.522], [-6.139, 17.767, 15.466], [-9.329, 15.555, 15.468], [-6.473, 21.415, 15.532], [3.466, 11.41, 13.781], [0.666, 5.601, 13.759], [-2.521, 3.393, 13.745], [0.303, 9.234, 13.781], [-2.857, 7.065, 13.748], [-0.408, 16.554, 13.725], [-0.069, 12.872, 13.766], [-3.233, 10.699, 13.794], [-6.412, 8.527, 13.771], [-3.577, 14.346, 13.766], [-6.765, 12.152, 13.79], [-4.283, 21.664, 13.805], [-3.924, 18.029, 13.766], [-7.104, 15.819, 13.756], [1.016, 1.909, 13.768], [3.819, 7.798, 13.787], [0.0, 0.0, 10.44], [2.821, 5.847, 10.44], [-0.353, 3.654, 10.44], [2.468, 9.501, 10.44], [-0.705, 7.308, 10.44], [-3.879, 5.116, 10.44], [2.116, 13.155, 10.44], [-1.058, 10.962, 10.44], [-4.231, 8.77, 10.44], [-1.41, 14.616, 10.44], [-4.584, 12.424, 10.44], [-7.757, 10.232, 10.44], [-1.763, 18.27, 10.44], [-4.936, 16.078, 10.44], [-8.11, 13.886, 10.44], [-5.289, 19.732, 10.44], [-1.293, 1.705, 8.723], [1.528, 7.552, 8.723], [-1.646, 5.359, 8.723], [1.175, 11.206, 8.723], [-1.998, 9.013, 8.723], [-5.171, 6.821, 8.723], [0.823, 14.86, 8.723], [-2.351, 12.668, 8.723], [-5.524, 10.475, 8.723], [-2.703, 16.322, 8.723], [-5.877, 14.129, 8.723], [-9.05, 11.937, 8.723], [-3.056, 19.976, 8.723], [-6.229, 17.783, 8.723], [-9.403, 15.591, 8.723], [-6.582, 21.437, 8.723], [3.408, 11.45, 7.0], [0.588, 5.603, 7.0], [-2.586, 3.41, 7.0], [0.235, 9.257, 7.0], [-2.938, 7.065, 7.0], [-0.47, 16.565, 7.0], [-0.118, 12.911, 7.0], [-3.291, 10.719, 7.0], [-6.464, 8.526, 7.0], [-3.644, 14.373, 7.0], [-6.817, 12.18, 7.0], [-4.349, 21.681, 7.0], [-3.996, 18.027, 7.0], [-7.17, 15.834, 7.0], [0.94, 1.949, 7.0], [3.761, 7.795, 7.0]]}, "structure_after_dft": {"cell_A": [[5.642, 11.693, 0.0], [-11.283, 11.693, 0.0], [0.0, 0.0, 29.188]], "symbols": ["Se", "Se", "Pd", "Pd", "Se", "Se", "Se", "Se", "Pd", "Pd", "Se", "Se", "Se", "Se", "Pd", "Pd", "Se", "Se", "Se", "Se", "Pd", "Pd", "Se", "Se", "Se", "Se", "Pd", "Pd", "Se", "Se", "Se", "Se", "Pd", "Pd", "Se", "Se", "Te", "Te", "Te", "Te", "Te", "Te", "Te", "Te", "Te", "Te", "Te", "Te", "Te", "Te", "Te", "Te", "Ti", "Ti", "Ti", "Ti", "Ti", "Ti", "Ti", "Ti", "Ti", "Ti", "Ti", "Ti", "Ti", "Ti", "Ti", "Ti", "Te", "Te", "Te", "Te", "Te", "Te", "Te", "Te", "Te", "Te", "Te", "Te", "Te", "Te", "Te", "Te", "Te", "Te", "Te", "Te", "Te", "Te", "Te", "Te", "Te", "Te", "Te", "Te", "Te", "Te", "Te", "Te", "Ti", "Ti", "Ti", "Ti", "Ti", "Ti", "Ti", "Ti", "Ti", "Ti", "Ti", "Ti", "Ti", "Ti", "Ti", "Ti", "Te", "Te", "Te", "Te", "Te", "Te", "Te", "Te", "Te", "Te", "Te", "Te", "Te", "Te", "Te", "Te"], "positions_A": [[-13.174, 23.152, 21.931], [-11.567, 26.107, 21.822], [-10.978, 23.852, 21.123], [-8.168, 26.78, 21.018], [-10.388, 27.433, 20.203], [-8.71, 24.476, 20.435], [-13.156, 29.022, 21.801], [-11.591, 31.882, 21.795], [-10.986, 29.701, 20.912], [-8.181, 32.653, 21.07], [-10.411, 33.398, 20.386], [-8.764, 30.451, 20.198], [-13.204, 34.79, 22.055], [-11.591, 37.752, 22.193], [-11.01, 35.558, 21.298], [-8.175, 38.481, 21.147], [-10.466, 39.138, 20.603], [-8.807, 36.248, 20.484], [-7.569, 17.319, 22.159], [-5.939, 20.249, 22.118], [-5.377, 18.012, 21.327], [-2.544, 20.922, 21.152], [-4.795, 21.648, 20.554], [-3.234, 18.707, 20.401], [-7.577, 23.194, 22.116], [-6.008, 26.134, 21.966], [-5.363, 23.88, 21.315], [-2.509, 26.778, 21.387], [-4.667, 27.474, 20.512], [-3.129, 24.552, 20.601], [-7.615, 29.028, 21.744], [-6.012, 31.922, 21.907], [-5.349, 29.713, 21.155], [-2.51, 32.642, 21.352], [-4.695, 33.298, 20.469], [-3.079, 30.411, 20.601], [0.115, 0.001, 17.192], [2.954, 5.797, 17.157], [-0.252, 3.627, 17.13], [2.602, 9.488, 17.188], [-0.572, 7.273, 17.188], [-3.739, 5.084, 17.092], [2.214, 13.168, 17.101], [-0.945, 10.95, 17.189], [-4.096, 8.72, 17.122], [-1.277, 14.597, 17.154], [-4.471, 12.406, 17.148], [-7.622, 10.209, 17.217], [-1.586, 18.232, 17.151], [-4.781, 16.066, 17.118], [-7.972, 13.885, 17.159], [-5.157, 19.697, 17.195], [-1.202, 1.69, 15.427], [1.632, 7.529, 15.483], [-1.528, 5.35, 15.416], [1.259, 11.18, 15.466], [-1.881, 8.998, 15.464], [-5.062, 6.799, 15.402], [0.896, 14.846, 15.385], [-2.258, 12.653, 15.447], [-5.438, 10.458, 15.458], [-2.589, 16.31, 15.429], [-5.782, 14.124, 15.436], [-8.954, 11.916, 15.488], [-2.946, 19.956, 15.491], [-6.129, 17.777, 15.451], [-9.314, 15.564, 15.438], [-6.472, 21.427, 15.49], [3.473, 11.416, 13.768], [0.677, 5.603, 13.745], [-2.512, 3.396, 13.721], [0.314, 9.236, 13.768], [-2.849, 7.065, 13.733], [-0.409, 16.56, 13.702], [-0.064, 12.875, 13.736], [-3.227, 10.699, 13.767], [-6.412, 8.525, 13.754], [-3.575, 14.36, 13.743], [-6.762, 12.163, 13.766], [-4.276, 21.667, 13.792], [-3.922, 18.034, 13.761], [-7.102, 15.83, 13.744], [1.017, 1.919, 13.754], [3.833, 7.795, 13.776], [0.0, 0.0, 10.48], [2.821, 5.847, 10.48], [-0.353, 3.654, 10.48], [2.468, 9.501, 10.48], [-0.705, 7.308, 10.48], [-3.879, 5.116, 10.48], [2.116, 13.155, 10.48], [-1.058, 10.962, 10.48], [-4.231, 8.77, 10.48], [-1.41, 14.616, 10.48], [-4.584, 12.424, 10.48], [-7.757, 10.232, 10.48], [-1.763, 18.27, 10.48], [-4.936, 16.078, 10.48], [-8.11, 13.886, 10.48], [-5.289, 19.732, 10.48], [-1.293, 1.705, 8.784], [1.528, 7.552, 8.784], [-1.646, 5.359, 8.784], [1.175, 11.206, 8.784], [-1.998, 9.013, 8.784], [-5.171, 6.821, 8.784], [0.823, 14.86, 8.784], [-2.351, 12.668, 8.784], [-5.524, 10.475, 8.784], [-2.703, 16.322, 8.784], [-5.877, 14.129, 8.784], [-9.05, 11.937, 8.784], [-3.056, 19.976, 8.784], [-6.229, 17.783, 8.784], [-9.403, 15.591, 8.784], [-6.582, 21.437, 8.784], [3.408, 11.45, 7.068], [0.588, 5.603, 7.068], [-2.586, 3.41, 7.068], [0.235, 9.257, 7.068], [-2.938, 7.065, 7.068], [-0.47, 16.565, 7.068], [-0.118, 12.911, 7.068], [-3.291, 10.719, 7.068], [-6.464, 8.526, 7.068], [-3.644, 14.373, 7.068], [-6.817, 12.18, 7.068], [-4.349, 21.681, 7.068], [-3.996, 18.027, 7.068], [-7.17, 15.834, 7.068], [0.94, 1.949, 7.068], [3.761, 7.795, 7.068]]}}], "notes_on_the_results": {"notes": ["the contact's top layer has distorted, by up to 0.07 Å, as in a charge density wave that fits this cell or by the sheet's pull, while the slab's bottom was held flat, so the barriers and the step in the vacuum level include any change that this makes in the contact"]}, "run_times": ["starting structure from the learned potential PET-MAD (132 atoms): 39 s on 16 vCPUs (Intel Xeon).", "r²SCAN+rVV10 relaxation in our DFT code (132 atoms): 1,070 s on 60 vCPUs (AMD EPYC).", "r²SCAN+rVV10 single point in our DFT code (132 atoms): 396 s on 60 vCPUs (Intel Xeon).", "r²SCAN+rVV10 single points on the whole and its two parts in our DFT code (132 atoms): 285 s on 60 vCPUs (Intel Xeon)."]}